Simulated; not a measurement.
{"material": "amorphous Ga₀.₆Hf₀.₄O₁.₇ on 4H-SiC", "family": "amorphous insulators on GaN and silicon carbide", "design": {"channel": "4H-SiC", "host": "Ga", "guest": "Hf", "share": 0.4, "nitrogen": 0}, "what": "one periodic stack of amorphous Ga₀.₆Hf₀.₄O₁.₇ and 4H-SiC(0001), with two interfaces", "formula": "Ga24Hf16C120H24O80Si120", "method": "Quenched from the melt with the learned potential PET-MAD, and partly relaxed in r²SCAN with the channel's inner planes held. The barriers use this stack's line-up, HSE06 edges for the channel, and dielectric-dependent PBE0 edges for the vibrating glass. The channel is two mirrored halves, whose backs are capped with hydrogen and face each other across a gap.", "check_against_measurements": {"summary": "Barriers for holes were compared with 18 photoemission values from three groups, mostly of simple oxides on GaN. A change of insulator within one group's values was 0.63 eV off, against 1.03 eV for predicting no change, but among the metal oxides alone it was hardly better than predicting no change. Barriers for electrons failed the same check (1.6 eV off, no better than no change), and oxynitrides, the interface's own dipole and the other properties are unchecked.", "properties": {"barrier for holes": {"bar": "missed, with an error in a change of 0.63 eV, where 0.5 was allowed and predicting no change gives 1.03", "least_change_taken_as_resolved": "0.65 eV"}}, "failed": {"barrier for electrons": "an error in a change of 1.63 eV, against a bar of 0.50 and 1.60 for predicting no change"}}, "known_limit": "Against 12 measured cases on GaN and SiC, ten of this method's conduction edges were within about 0.8 eV, as often high as low. MgO's was about 3 eV too low, and that of an oxide of Al and Ti 1.5 eV too high. So a change in the barrier for electrons between insulators was no better than predicting none.", "caveats": ["By our own rule, a cell is partly crystallised if its cations' strongest Bragg peak is over half a perfect crystal's. Glassy ones have 0.15 to 0.4 of it, and some lie between.", "The hybrid's gaps of these glasses can miss those of real films by about 2 eV either way. Silica's is 9.9 eV against a measured 8.9 (Afanas'ev and Stesmans, 2000), and MgO's barriers on GaN are 2.3 eV for holes and 0.1 for electrons, against a measured 1.2 and 2.8 (Supardan and colleagues, 2019)."], "quench_ps": 14.1, "partly_crystallised": false, "strongest_bragg_peak_of_the_cations": 0.279, "barriers_ev": {"electrons": -0.068, "holes": 2.259}, "r2scan_gap_at_one_k_point_ev": 2.033, "largest_force_left_ev_angstrom": 0.129, "structure_from_learned_potential": {"lattice_angstrom": [[9.228, 5.328, 0.0], [-9.228, 5.328, 0.0], [0.0, 0.0, 45.539]], "sites_fractional": [["Si", 0.0057, 0.5085, 0.6015], ["Si", 0.1731, 0.8379, 0.6005], ["Si", 0.0004, 0.0016, 0.603], ["Si", 0.1693, 0.335, 0.6028], ["Si", 0.3353, 0.6701, 0.601], ["Si", 0.3379, 0.1696, 0.6008], ["Si", 0.5013, 0.4987, 0.6024], ["Si", 0.6686, 0.8345, 0.6018], ["Si", 0.5038, 0.0027, 0.6014], ["Si", 0.6723, 0.3399, 0.5996], ["Si", 0.8381, 0.6696, 0.6022], ["Si", 0.8359, 0.1685, 0.6027], ["C", 0.1711, 0.6715, 0.5868], ["C", 0.3383, 0.004, 0.5876], ["C", 0.1682, 0.1676, 0.5887], ["C", 0.3353, 0.5011, 0.5888], ["C", 0.5034, 0.8366, 0.5876], ["C", 0.502, 0.335, 0.5871], ["C", 0.669, 0.6669, 0.5889], ["C", 0.8355, 0.0022, 0.5884], ["C", 0.6704, 0.1691, 0.5885], ["C", 0.8391, 0.5063, 0.5869], ["C", 0.0034, 0.8367, 0.5888], ["C", 0.0028, 0.3365, 0.5894], ["Si", 0.1673, 0.6674, 0.546], ["Si", 0.3343, 0.0007, 0.5462], ["Si", 0.1665, 0.1666, 0.5468], ["Si", 0.3335, 0.4999, 0.5469], ["Si", 0.5006, 0.834, 0.5464], ["Si", 0.4999, 0.3337, 0.5461], ["Si", 0.6669, 0.6664, 0.5469], ["Si", 0.8337, 0.0004, 0.5468], ["Si", 0.6674, 0.1666, 0.5466], ["Si", 0.8346, 0.5016, 0.5461], ["Si", 0.0002, 0.8338, 0.5468], ["Si", 0.0005, 0.3337, 0.5471], ["C", 0.1667, 0.5, 0.5328], ["C", 0.3333, 0.8333, 0.5328], ["C", 0.1667, 1.0, 0.5328], ["C", 0.3333, 0.3333, 0.5328], ["C", 0.5, 0.6667, 0.5328], ["C", 0.5, 0.1667, 0.5328], ["C", 0.6667, 0.5, 0.5328], ["C", 0.8333, 0.8333, 0.5328], ["C", 0.6667, 1.0, 0.5328], ["C", 0.8333, 0.3333, 0.5328], ["C", 0.0, 0.6667, 0.5328], ["C", 0.0, 0.1667, 0.5328], ["Si", 0.1667, 0.5, 0.4912], ["Si", 0.3333, 0.8333, 0.4912], ["Si", 0.1667, 1.0, 0.4912], ["Si", 0.3333, 0.3333, 0.4912], ["Si", 0.5, 0.6667, 0.4912], ["Si", 0.5, 0.1667, 0.4912], ["Si", 0.6667, 0.5, 0.4912], ["Si", 0.8333, 0.8333, 0.4912], ["Si", 0.6667, 1.0, 0.4912], ["Si", 0.8333, 0.3333, 0.4912], ["Si", 0.0, 0.6667, 0.4912], ["Si", 0.0, 0.1667, 0.4912], ["C", 0.1667, 0.6667, 0.4773], ["C", 0.3333, 0.0, 0.4773], ["C", 0.1667, 0.1667, 0.4773], ["C", 0.3333, 0.5, 0.4773], ["C", 0.5, 0.8333, 0.4773], ["C", 0.5, 0.3333, 0.4773], ["C", 0.6667, 0.6667, 0.4773], ["C", 0.8333, 0.0, 0.4773], ["C", 0.6667, 0.1667, 0.4773], ["C", 0.8333, 0.5, 0.4773], ["C", 0.0, 0.8333, 0.4773], ["C", 0.0, 0.3333, 0.4773], ["Si", 0.1667, 0.6667, 0.4359], ["Si", 0.3333, 0.0, 0.4359], ["Si", 0.1667, 0.1667, 0.4359], ["Si", 0.3333, 0.5, 0.4359], ["Si", 0.5, 0.8333, 0.4359], ["Si", 0.5, 0.3333, 0.4359], ["Si", 0.6667, 0.6667, 0.4359], ["Si", 0.8333, 0.0, 0.4359], ["Si", 0.6667, 0.1667, 0.4359], ["Si", 0.8333, 0.5, 0.4359], ["Si", 0.0, 0.8333, 0.4359], ["Si", 0.0, 0.3333, 0.4359], ["C", 1.0, 0.5, 0.4222], ["C", 0.1667, 0.8333, 0.4222], ["C", 0.0, 0.0, 0.4222], ["C", 0.1667, 0.3333, 0.4222], ["C", 0.3333, 0.6667, 0.4222], ["C", 0.3333, 0.1667, 0.4222], ["C", 0.5, 0.5, 0.4222], ["C", 0.6667, 0.8333, 0.4222], ["C", 0.5, 1.0, 0.4222], ["C", 0.6667, 0.3333, 0.4222], ["C", 0.8333, 0.6667, 0.4222], ["C", 0.8333, 0.1667, 0.4222], ["Si", 1.0, 0.5, 0.3806], ["Si", 0.1667, 0.8333, 0.3806], ["Si", 0.0, 0.0, 0.3806], ["Si", 0.1667, 0.3333, 0.3806], ["Si", 0.3333, 0.6667, 0.3806], ["Si", 0.3333, 0.1667, 0.3806], ["Si", 0.5, 0.5, 0.3806], ["Si", 0.6667, 0.8333, 0.3806], ["Si", 0.5, 1.0, 0.3806], ["Si", 0.6667, 0.3333, 0.3806], ["Si", 0.8333, 0.6667, 0.3806], ["Si", 0.8333, 0.1667, 0.3806], ["C", 0.1667, 0.6667, 0.3668], ["C", 0.3333, 0.0, 0.3668], ["C", 0.1667, 0.1667, 0.3668], ["C", 0.3333, 0.5, 0.3668], ["C", 0.5, 0.8333, 0.3668], ["C", 0.5, 0.3333, 0.3668], ["C", 0.6667, 0.6667, 0.3668], ["C", 0.8333, 0.0, 0.3668], ["C", 0.6667, 0.1667, 0.3668], ["C", 0.8333, 0.5, 0.3668], ["C", 0.0, 0.8333, 0.3668], ["C", 0.0, 0.3333, 0.3668], ["H", 0.1667, 0.6667, 0.3433], ["H", 0.3333, 0.0, 0.3433], ["H", 0.1667, 0.1667, 0.3433], ["H", 0.3333, 0.5, 0.3433], ["H", 0.5, 0.8333, 0.3433], ["H", 0.5, 0.3333, 0.3433], ["H", 0.6667, 0.6667, 0.3433], ["H", 0.8333, 0.0, 0.3433], ["H", 0.6667, 0.1667, 0.3433], ["H", 0.8333, 0.5, 0.3433], ["H", 0.0, 0.8333, 0.3433], ["H", 0.0, 0.3333, 0.3433], ["Si", 0.0029, 0.5073, 0.9979], ["Si", 0.1618, 0.8344, 0.9986], ["Si", 0.9953, 0.0071, 0.9984], ["Si", 0.1681, 0.3368, 0.9996], ["Si", 0.3311, 0.6668, 0.0014], ["Si", 0.329, 0.169, 0.9979], ["Si", 0.5021, 0.5011, 0.0002], ["Si", 0.6613, 0.8362, 0.0004], ["Si", 0.4924, 0.9967, 0.0008], ["Si", 0.6621, 0.3298, 0.9997], ["Si", 0.8314, 0.6756, 0.0003], ["Si", 0.8274, 0.167, 0.9997], ["C", 0.1644, 0.6693, 0.0142], ["C", 0.3277, 0.0018, 0.0129], ["C", 0.1636, 0.1686, 0.013], ["C", 0.3344, 0.4996, 0.0141], ["C", 0.4963, 0.8334, 0.0148], ["C", 0.4985, 0.3329, 0.0135], ["C", 0.6638, 0.6692, 0.014], ["C", 0.8298, 0.0033, 0.0138], ["C", 0.6634, 0.1667, 0.0139], ["C", 0.8315, 0.5029, 0.0115], ["C", 0.9977, 0.84, 0.0132], ["C", 0.9983, 0.3362, 0.0118], ["Si", 0.166, 0.6672, 0.0551], ["Si", 0.3317, 0.0003, 0.0547], ["Si", 0.1661, 0.1666, 0.0547], ["Si", 0.3336, 0.4995, 0.0554], ["Si", 0.4994, 0.8333, 0.0557], ["Si", 0.4996, 0.3329, 0.055], ["Si", 0.666, 0.667, 0.0554], ["Si", 0.8331, 0.0008, 0.0552], ["Si", 0.6662, 0.1667, 0.0553], ["Si", 0.8333, 0.5006, 0.0545], ["Si", 0.9999, 0.8351, 0.0548], ["Si", 0.9999, 0.334, 0.0545], ["C", 0.1667, 0.5, 0.069], ["C", 0.3333, 0.8333, 0.069], ["C", 0.1667, 1.0, 0.069], ["C", 0.3333, 0.3333, 0.069], ["C", 0.5, 0.6667, 0.069], ["C", 0.5, 0.1667, 0.069], ["C", 0.6667, 0.5, 0.069], ["C", 0.8333, 0.8333, 0.069], ["C", 0.6667, 1.0, 0.069], ["C", 0.8333, 0.3333, 0.069], ["C", 0.0, 0.6667, 0.069], ["C", 0.0, 0.1667, 0.069], ["Si", 0.1667, 0.5, 0.1106], ["Si", 0.3333, 0.8333, 0.1106], ["Si", 0.1667, 1.0, 0.1106], ["Si", 0.3333, 0.3333, 0.1106], ["Si", 0.5, 0.6667, 0.1106], ["Si", 0.5, 0.1667, 0.1106], ["Si", 0.6667, 0.5, 0.1106], ["Si", 0.8333, 0.8333, 0.1106], ["Si", 0.6667, 1.0, 0.1106], ["Si", 0.8333, 0.3333, 0.1106], ["Si", 0.0, 0.6667, 0.1106], ["Si", 0.0, 0.1667, 0.1106], ["C", 0.1667, 0.6667, 0.1244], ["C", 0.3333, 0.0, 0.1244], ["C", 0.1667, 0.1667, 0.1244], ["C", 0.3333, 0.5, 0.1244], ["C", 0.5, 0.8333, 0.1244], ["C", 0.5, 0.3333, 0.1244], ["C", 0.6667, 0.6667, 0.1244], ["C", 0.8333, 0.0, 0.1244], ["C", 0.6667, 0.1667, 0.1244], ["C", 0.8333, 0.5, 0.1244], ["C", 0.0, 0.8333, 0.1244], ["C", 0.0, 0.3333, 0.1244], ["Si", 0.1667, 0.6667, 0.1659], ["Si", 0.3333, 0.0, 0.1659], ["Si", 0.1667, 0.1667, 0.1659], ["Si", 0.3333, 0.5, 0.1659], ["Si", 0.5, 0.8333, 0.1659], ["Si", 0.5, 0.3333, 0.1659], ["Si", 0.6667, 0.6667, 0.1659], ["Si", 0.8333, 0.0, 0.1659], ["Si", 0.6667, 0.1667, 0.1659], ["Si", 0.8333, 0.5, 0.1659], ["Si", 0.0, 0.8333, 0.1659], ["Si", 0.0, 0.3333, 0.1659], ["C", 1.0, 0.5, 0.1796], ["C", 0.1667, 0.8333, 0.1796], ["C", 0.0, 0.0, 0.1796], ["C", 0.1667, 0.3333, 0.1796], ["C", 0.3333, 0.6667, 0.1796], ["C", 0.3333, 0.1667, 0.1796], ["C", 0.5, 0.5, 0.1796], ["C", 0.6667, 0.8333, 0.1796], ["C", 0.5, 1.0, 0.1796], ["C", 0.6667, 0.3333, 0.1796], ["C", 0.8333, 0.6667, 0.1796], ["C", 0.8333, 0.1667, 0.1796], ["Si", 1.0, 0.5, 0.2212], ["Si", 0.1667, 0.8333, 0.2212], ["Si", 0.0, 0.0, 0.2212], ["Si", 0.1667, 0.3333, 0.2212], ["Si", 0.3333, 0.6667, 0.2212], ["Si", 0.3333, 0.1667, 0.2212], ["Si", 0.5, 0.5, 0.2212], ["Si", 0.6667, 0.8333, 0.2212], ["Si", 0.5, 1.0, 0.2212], ["Si", 0.6667, 0.3333, 0.2212], ["Si", 0.8333, 0.6667, 0.2212], ["Si", 0.8333, 0.1667, 0.2212], ["C", 0.1667, 0.6667, 0.235], ["C", 0.3333, 0.0, 0.235], ["C", 0.1667, 0.1667, 0.235], ["C", 0.3333, 0.5, 0.235], ["C", 0.5, 0.8333, 0.235], ["C", 0.5, 0.3333, 0.235], ["C", 0.6667, 0.6667, 0.235], ["C", 0.8333, 0.0, 0.235], ["C", 0.6667, 0.1667, 0.235], ["C", 0.8333, 0.5, 0.235], ["C", 0.0, 0.8333, 0.235], ["C", 0.0, 0.3333, 0.235], ["H", 0.1667, 0.6667, 0.2585], ["H", 0.3333, 0.0, 0.2585], ["H", 0.1667, 0.1667, 0.2585], ["H", 0.3333, 0.5, 0.2585], ["H", 0.5, 0.8333, 0.2585], ["H", 0.5, 0.3333, 0.2585], ["H", 0.6667, 0.6667, 0.2585], ["H", 0.8333, 0.0, 0.2585], ["H", 0.6667, 0.1667, 0.2585], ["H", 0.8333, 0.5, 0.2585], ["H", 0.0, 0.8333, 0.2585], ["H", 0.0, 0.3333, 0.2585], ["Hf", 0.9679, 0.9481, 0.8737], ["Ga", 0.6987, 0.1463, 0.7618], ["Ga", 0.575, 0.0827, 0.8159], ["O", 0.3275, 0.1859, 0.9623], ["O", 0.977, 0.0192, 0.9622], ["Ga", 0.7614, 0.9528, 0.7166], ["Hf", 0.2929, 0.5752, 0.8295], ["O", 0.1207, 0.4908, 0.8596], ["Ga", 0.0185, 0.1789, 0.6662], ["O", 0.3591, 0.7241, 0.9125], ["O", 0.823, 0.0867, 0.7463], ["O", 0.6522, 0.2708, 0.6852], ["O", 0.7984, 0.8385, 0.8439], ["O", 0.8925, 0.534, 0.6887], ["Hf", 0.5378, 0.2686, 0.7218], ["O", 0.829, 0.6928, 0.9641], ["O", 0.5028, 0.3981, 0.6908], ["O", 0.6499, 0.9867, 0.6891], ["O", 0.9303, 0.2676, 0.6908], ["O", 0.7649, 0.3204, 0.7404], ["O", 0.4903, 0.9925, 0.9657], ["Hf", 0.1394, 0.0359, 0.7153], ["O", 0.2922, 0.4417, 0.9108], ["O", 0.8209, 0.6219, 0.7958], ["O", 0.6604, 0.8306, 0.6376], ["O", 0.9467, 0.8856, 0.749], ["O", 0.3449, 0.1673, 0.6377], ["O", 0.5114, 0.4914, 0.9634], ["O", 0.037, 0.1661, 0.8667], ["O", 0.9198, 0.9949, 0.693], ["O", 0.4798, 0.3674, 0.9121], ["Ga", 0.7455, 0.1771, 0.6732], ["Hf", 0.0866, 0.6818, 0.6691], ["O", 0.0202, 0.5386, 0.6364], ["Hf", 0.9635, 0.432, 0.7203], ["O", 0.2854, 0.2098, 0.7948], ["Hf", 0.7819, 0.8211, 0.934], ["Ga", 0.3662, 0.9296, 0.7227], ["O", 0.9839, 0.7305, 0.8533], ["Ga", 0.2095, 0.8907, 0.8314], ["O", 0.2127, 0.9237, 0.7429], ["Hf", 0.4952, 0.5249, 0.8822], ["O", 0.9683, 0.8354, 0.9098], ["O", 0.8414, 0.1657, 0.6392], ["Ga", 0.5968, 0.6031, 0.7208], ["O", 0.1343, 0.4313, 0.7417], ["Ga", 0.3472, 0.3242, 0.6614], ["O", 0.2086, 0.7045, 0.8252], ["O", 0.3505, 0.0817, 0.6956], ["O", 0.5815, 0.0681, 0.9077], ["Ga", 0.6318, 0.1313, 0.9443], ["O", 0.3243, 0.6515, 0.9666], ["O", 0.1896, 0.851, 0.6368], ["Ga", 0.1091, 0.6618, 0.8667], ["Ga", 0.8029, 0.6544, 0.8358], ["Ga", 0.2835, 0.0493, 0.7775], ["O", 0.6459, 0.7869, 0.7394], ["Ga", 0.6198, 0.8244, 0.836], ["O", 0.1893, 0.2082, 0.6858], ["Ga", 0.3394, 0.3433, 0.9423], ["O", 0.652, 0.3083, 0.9625], ["O", 0.0182, 0.3251, 0.917], ["O", 0.6278, 0.5348, 0.8514], ["O", 0.4608, 0.6518, 0.6923], ["O", 0.6295, 0.9866, 0.7877], ["Ga", 0.1248, 0.3491, 0.8833], ["Ga", 0.9544, 0.1572, 0.9379], ["Ga", 0.9864, 0.7563, 0.7701], ["O", 0.1761, 0.3427, 0.9629], ["O", 0.4986, 0.9995, 0.6385], ["Hf", 0.4986, 0.8074, 0.664], ["O", 0.1503, 0.0261, 0.8476], ["Hf", 0.1628, 0.2102, 0.8286], ["O", 0.4989, 0.7072, 0.8045], ["O", 0.6856, 0.3604, 0.6344], ["O", 0.498, 0.4793, 0.6384], ["Hf", 0.9851, 0.6816, 0.9345], ["O", 0.9848, 0.1154, 0.8043], ["O", 0.5272, 0.0824, 0.7392], ["O", 0.1449, 0.5724, 0.6959], ["O", 0.0177, 0.5242, 0.9618], ["O", 0.864, 0.005, 0.9094], ["O", 0.6636, 0.8392, 0.9649], ["O", 0.8119, 0.1631, 0.9624], ["O", 0.2749, 0.8658, 0.8697], ["Hf", 0.4561, 0.8855, 0.887], ["O", 0.9883, 0.9996, 0.6394], ["Hf", 0.3072, 0.6051, 0.7226], ["O", 0.6881, 0.26, 0.7937], ["Ga", 0.9438, 0.0389, 0.7686], ["O", 0.9597, 0.5848, 0.7527], ["O", 0.0871, 0.6216, 0.9066], ["Ga", 0.7692, 0.4598, 0.7709], ["O", 0.3848, 0.0216, 0.8087], ["O", 0.3802, 0.7824, 0.7466], ["O", 0.1397, 0.8197, 0.9635], ["O", 0.22, 0.4125, 0.8001], ["O", 0.0948, 0.16, 0.7433], ["Ga", 0.3448, 0.0081, 0.6587], ["Ga", 0.8895, 0.8349, 0.6682], ["O", 0.6425, 0.4717, 0.7418], ["Hf", 0.7011, 0.4843, 0.6682], ["O", 0.3472, 0.2069, 0.743], ["Ga", 0.6331, 0.4417, 0.938], ["O", 0.464, 0.6971, 0.8608], ["O", 0.1738, 0.3233, 0.6392], ["O", 0.0582, 0.849, 0.6864], ["O", 0.3388, 0.6813, 0.6365], ["O", 0.4123, 0.5116, 0.7419], ["O", 0.6347, 0.6913, 0.9066], ["O", 0.1154, 0.8909, 0.7959], ["O", 0.8444, 0.6745, 0.6391], ["O", 0.3018, 0.3993, 0.8539], ["Ga", 0.5377, 0.8079, 0.77], ["O", 0.7293, 0.6779, 0.6886], ["Hf", 0.2561, 0.3329, 0.7623], ["Hf", 0.2002, 0.5504, 0.9333], ["O", 0.7966, 0.5315, 0.9187], ["O", 0.5919, 0.9785, 0.8469], ["O", 0.3315, 0.8368, 0.6854]]}, "structure_after_r2scan": {"lattice_angstrom": [[9.228, 5.328, 0.0], [-9.228, 5.328, 0.0], [0.0, 0.0, 45.539]], "sites_fractional": [["Si", 0.0035, 0.5054, 0.6016], ["Si", 0.1718, 0.8352, 0.6009], ["Si", 0.9995, 0.9994, 0.6031], ["Si", 0.1677, 0.3327, 0.603], ["Si", 0.3326, 0.6673, 0.6014], ["Si", 0.3369, 0.1687, 0.6004], ["Si", 0.4997, 0.4972, 0.6023], ["Si", 0.6675, 0.8319, 0.6018], ["Si", 0.5028, 1.0, 0.6018], ["Si", 0.6702, 0.3375, 0.5998], ["Si", 0.8364, 0.6669, 0.6023], ["Si", 0.8344, 0.166, 0.6027], ["C", 0.1693, 0.6692, 0.587], ["C", 0.3371, 0.002, 0.5879], ["C", 0.167, 0.1659, 0.5887], ["C", 0.3334, 0.4997, 0.5889], ["C", 0.5017, 0.8338, 0.588], ["C", 0.5009, 0.3338, 0.5869], ["C", 0.6681, 0.6652, 0.5889], ["C", 0.8344, 0.9998, 0.5885], ["C", 0.6686, 0.1668, 0.5886], ["C", 0.8372, 0.5034, 0.5871], ["C", 0.0026, 0.8346, 0.5891], ["C", 0.0013, 0.3342, 0.5895], ["Si", 0.167, 0.667, 0.5461], ["Si", 0.3342, 0.0003, 0.5462], ["Si", 0.1662, 0.1664, 0.5468], ["Si", 0.3331, 0.4996, 0.5469], ["Si", 0.5003, 0.8335, 0.5465], ["Si", 0.4999, 0.3336, 0.546], ["Si", 0.6668, 0.6659, 0.5469], ["Si", 0.8335, 1.0, 0.5468], ["Si", 0.667, 0.1661, 0.5467], ["Si", 0.8343, 0.5012, 0.5462], ["Si", 0.0001, 0.8334, 0.5469], ["Si", 0.0003, 0.3334, 0.5471], ["C", 0.1667, 0.5, 0.5328], ["C", 0.3333, 0.8333, 0.5328], ["C", 0.1667, 1.0, 0.5328], ["C", 0.3333, 0.3333, 0.5328], ["C", 0.5, 0.6667, 0.5328], ["C", 0.5, 0.1667, 0.5328], ["C", 0.6667, 0.5, 0.5328], ["C", 0.8333, 0.8333, 0.5328], ["C", 0.6667, 1.0, 0.5328], ["C", 0.8333, 0.3333, 0.5328], ["C", 0.0, 0.6667, 0.5328], ["C", 0.0, 0.1667, 0.5328], ["Si", 0.1667, 0.5, 0.4912], ["Si", 0.3333, 0.8333, 0.4912], ["Si", 0.1667, 1.0, 0.4912], ["Si", 0.3333, 0.3333, 0.4912], ["Si", 0.5, 0.6667, 0.4912], ["Si", 0.5, 0.1667, 0.4912], ["Si", 0.6667, 0.5, 0.4912], ["Si", 0.8333, 0.8333, 0.4912], ["Si", 0.6667, 1.0, 0.4912], ["Si", 0.8333, 0.3333, 0.4912], ["Si", 0.0, 0.6667, 0.4912], ["Si", 0.0, 0.1667, 0.4912], ["C", 0.1667, 0.6667, 0.4773], ["C", 0.3333, 0.0, 0.4773], ["C", 0.1667, 0.1667, 0.4773], ["C", 0.3333, 0.5, 0.4773], ["C", 0.5, 0.8333, 0.4773], ["C", 0.5, 0.3333, 0.4773], ["C", 0.6667, 0.6667, 0.4773], ["C", 0.8333, 0.0, 0.4773], ["C", 0.6667, 0.1667, 0.4773], ["C", 0.8333, 0.5, 0.4773], ["C", 0.0, 0.8333, 0.4773], ["C", 0.0, 0.3333, 0.4773], ["Si", 0.1667, 0.6667, 0.4359], ["Si", 0.3333, 0.0, 0.4359], ["Si", 0.1667, 0.1667, 0.4359], ["Si", 0.3333, 0.5, 0.4359], ["Si", 0.5, 0.8333, 0.4359], ["Si", 0.5, 0.3333, 0.4359], ["Si", 0.6667, 0.6667, 0.4359], ["Si", 0.8333, 0.0, 0.4359], ["Si", 0.6667, 0.1667, 0.4359], ["Si", 0.8333, 0.5, 0.4359], ["Si", 0.0, 0.8333, 0.4359], ["Si", 0.0, 0.3333, 0.4359], ["C", 1.0, 0.5, 0.4222], ["C", 0.1667, 0.8333, 0.4222], ["C", 0.0, 0.0, 0.4222], ["C", 0.1667, 0.3333, 0.4222], ["C", 0.3333, 0.6667, 0.4222], ["C", 0.3333, 0.1667, 0.4222], ["C", 0.5, 0.5, 0.4222], ["C", 0.6667, 0.8333, 0.4222], ["C", 0.5, 1.0, 0.4222], ["C", 0.6667, 0.3333, 0.4222], ["C", 0.8333, 0.6667, 0.4222], ["C", 0.8333, 0.1667, 0.4222], ["Si", 1.0, 0.5, 0.3806], ["Si", 0.1667, 0.8333, 0.3806], ["Si", 0.0, 0.0, 0.3806], ["Si", 0.1667, 0.3333, 0.3806], ["Si", 0.3333, 0.6667, 0.3806], ["Si", 0.3333, 0.1667, 0.3806], ["Si", 0.5, 0.5, 0.3806], ["Si", 0.6667, 0.8333, 0.3806], ["Si", 0.5, 1.0, 0.3806], ["Si", 0.6667, 0.3333, 0.3806], ["Si", 0.8333, 0.6667, 0.3806], ["Si", 0.8333, 0.1667, 0.3806], ["C", 0.1667, 0.6667, 0.3668], ["C", 0.3333, 0.0, 0.3668], ["C", 0.1667, 0.1667, 0.3668], ["C", 0.3333, 0.5, 0.3668], ["C", 0.5, 0.8333, 0.3668], ["C", 0.5, 0.3333, 0.3668], ["C", 0.6667, 0.6667, 0.3668], ["C", 0.8333, 0.0, 0.3668], ["C", 0.6667, 0.1667, 0.3668], ["C", 0.8333, 0.5, 0.3668], ["C", 0.0, 0.8333, 0.3668], ["C", 0.0, 0.3333, 0.3668], ["H", 0.1667, 0.6667, 0.3433], ["H", 0.3333, 0.0, 0.3433], ["H", 0.1667, 0.1667, 0.3433], ["H", 0.3333, 0.5, 0.3433], ["H", 0.5, 0.8333, 0.3433], ["H", 0.5, 0.3333, 0.3433], ["H", 0.6667, 0.6667, 0.3433], ["H", 0.8333, 0.0, 0.3433], ["H", 0.6667, 0.1667, 0.3433], ["H", 0.8333, 0.5, 0.3433], ["H", 0.0, 0.8333, 0.3433], ["H", 0.0, 0.3333, 0.3433], ["Si", 0.0037, 0.5029, 0.9985], ["Si", 0.1618, 0.8307, 0.9989], ["Si", 0.9953, 0.003, 0.9986], ["Si", 0.17, 0.3348, 1.0], ["Si", 0.3315, 0.6643, 0.0017], ["Si", 0.329, 0.1643, 0.9988], ["Si", 0.502, 0.4974, 0.0004], ["Si", 0.662, 0.8324, 0.0004], ["Si", 0.4924, 0.9937, 0.0011], ["Si", 0.6621, 0.3259, 0.0002], ["Si", 0.832, 0.6703, 0.0005], ["Si", 0.8275, 0.1634, 1.0], ["C", 0.1649, 0.6665, 0.0144], ["C", 0.3277, 0.9981, 0.0133], ["C", 0.1636, 0.1657, 0.0132], ["C", 0.3354, 0.4982, 0.0144], ["C", 0.4973, 0.831, 0.0147], ["C", 0.4985, 0.3297, 0.0138], ["C", 0.6647, 0.666, 0.0139], ["C", 0.8298, 0.9998, 0.0138], ["C", 0.6635, 0.1633, 0.0141], ["C", 0.8319, 0.499, 0.0117], ["C", 0.9978, 0.8365, 0.0132], ["C", 0.9987, 0.3324, 0.0119], ["Si", 0.1661, 0.6668, 0.0552], ["Si", 0.3317, 0.9994, 0.0548], ["Si", 0.1659, 0.166, 0.0548], ["Si", 0.334, 0.4994, 0.0554], ["Si", 0.4996, 0.8328, 0.0556], ["Si", 0.4995, 0.3323, 0.0552], ["Si", 0.6661, 0.6665, 0.0553], ["Si", 0.8329, 0.0001, 0.0551], ["Si", 0.6662, 0.166, 0.0554], ["Si", 0.8333, 0.4999, 0.0545], ["Si", 0.9999, 0.8346, 0.0548], ["Si", 0.9999, 0.3332, 0.0546], ["C", 0.1667, 0.5, 0.069], ["C", 0.3333, 0.8333, 0.069], ["C", 0.1667, 1.0, 0.069], ["C", 0.3333, 0.3333, 0.069], ["C", 0.5, 0.6667, 0.069], ["C", 0.5, 0.1667, 0.069], ["C", 0.6667, 0.5, 0.069], ["C", 0.8333, 0.8333, 0.069], ["C", 0.6667, 1.0, 0.069], ["C", 0.8333, 0.3333, 0.069], ["C", 0.0, 0.6667, 0.069], ["C", 0.0, 0.1667, 0.069], ["Si", 0.1667, 0.5, 0.1106], ["Si", 0.3333, 0.8333, 0.1106], ["Si", 0.1667, 1.0, 0.1106], ["Si", 0.3333, 0.3333, 0.1106], ["Si", 0.5, 0.6667, 0.1106], ["Si", 0.5, 0.1667, 0.1106], ["Si", 0.6667, 0.5, 0.1106], ["Si", 0.8333, 0.8333, 0.1106], ["Si", 0.6667, 1.0, 0.1106], ["Si", 0.8333, 0.3333, 0.1106], ["Si", 0.0, 0.6667, 0.1106], ["Si", 0.0, 0.1667, 0.1106], ["C", 0.1667, 0.6667, 0.1244], ["C", 0.3333, 0.0, 0.1244], ["C", 0.1667, 0.1667, 0.1244], ["C", 0.3333, 0.5, 0.1244], ["C", 0.5, 0.8333, 0.1244], ["C", 0.5, 0.3333, 0.1244], ["C", 0.6667, 0.6667, 0.1244], ["C", 0.8333, 0.0, 0.1244], ["C", 0.6667, 0.1667, 0.1244], ["C", 0.8333, 0.5, 0.1244], ["C", 0.0, 0.8333, 0.1244], ["C", 0.0, 0.3333, 0.1244], ["Si", 0.1667, 0.6667, 0.1659], ["Si", 0.3333, 0.0, 0.1659], ["Si", 0.1667, 0.1667, 0.1659], ["Si", 0.3333, 0.5, 0.1659], ["Si", 0.5, 0.8333, 0.1659], ["Si", 0.5, 0.3333, 0.1659], ["Si", 0.6667, 0.6667, 0.1659], ["Si", 0.8333, 0.0, 0.1659], ["Si", 0.6667, 0.1667, 0.1659], ["Si", 0.8333, 0.5, 0.1659], ["Si", 0.0, 0.8333, 0.1659], ["Si", 0.0, 0.3333, 0.1659], ["C", 1.0, 0.5, 0.1796], ["C", 0.1667, 0.8333, 0.1796], ["C", 0.0, 0.0, 0.1796], ["C", 0.1667, 0.3333, 0.1796], ["C", 0.3333, 0.6667, 0.1796], ["C", 0.3333, 0.1667, 0.1796], ["C", 0.5, 0.5, 0.1796], ["C", 0.6667, 0.8333, 0.1796], ["C", 0.5, 1.0, 0.1796], ["C", 0.6667, 0.3333, 0.1796], ["C", 0.8333, 0.6667, 0.1796], ["C", 0.8333, 0.1667, 0.1796], ["Si", 1.0, 0.5, 0.2212], ["Si", 0.1667, 0.8333, 0.2212], ["Si", 0.0, 0.0, 0.2212], ["Si", 0.1667, 0.3333, 0.2212], ["Si", 0.3333, 0.6667, 0.2212], ["Si", 0.3333, 0.1667, 0.2212], ["Si", 0.5, 0.5, 0.2212], ["Si", 0.6667, 0.8333, 0.2212], ["Si", 0.5, 1.0, 0.2212], ["Si", 0.6667, 0.3333, 0.2212], ["Si", 0.8333, 0.6667, 0.2212], ["Si", 0.8333, 0.1667, 0.2212], ["C", 0.1667, 0.6667, 0.235], ["C", 0.3333, 0.0, 0.235], ["C", 0.1667, 0.1667, 0.235], ["C", 0.3333, 0.5, 0.235], ["C", 0.5, 0.8333, 0.235], ["C", 0.5, 0.3333, 0.235], ["C", 0.6667, 0.6667, 0.235], ["C", 0.8333, 0.0, 0.235], ["C", 0.6667, 0.1667, 0.235], ["C", 0.8333, 0.5, 0.235], ["C", 0.0, 0.8333, 0.235], ["C", 0.0, 0.3333, 0.235], ["H", 0.1667, 0.6667, 0.2585], ["H", 0.3333, 0.0, 0.2585], ["H", 0.1667, 0.1667, 0.2585], ["H", 0.3333, 0.5, 0.2585], ["H", 0.5, 0.8333, 0.2585], ["H", 0.5, 0.3333, 0.2585], ["H", 0.6667, 0.6667, 0.2585], ["H", 0.8333, 0.0, 0.2585], ["H", 0.6667, 0.1667, 0.2585], ["H", 0.8333, 0.5, 0.2585], ["H", 0.0, 0.8333, 0.2585], ["H", 0.0, 0.3333, 0.2585], ["Hf", 0.9695, 0.9308, 0.8739], ["Ga", 0.6945, 0.1265, 0.7626], ["Ga", 0.575, 0.0578, 0.8169], ["O", 0.325, 0.1737, 0.9631], ["O", 0.9767, 0.0113, 0.9622], ["Ga", 0.7632, 0.9406, 0.7168], ["Hf", 0.3009, 0.55, 0.8297], ["O", 0.1303, 0.4674, 0.8606], ["Ga", 0.02, 0.1686, 0.6657], ["O", 0.3678, 0.7015, 0.9121], ["O", 0.8203, 0.0683, 0.7476], ["O", 0.6621, 0.2657, 0.686], ["O", 0.8008, 0.8113, 0.8447], ["O", 0.9017, 0.5288, 0.6896], ["Hf", 0.5388, 0.2579, 0.7215], ["O", 0.8298, 0.6805, 0.964], ["O", 0.5106, 0.393, 0.6899], ["O", 0.6466, 0.9735, 0.69], ["O", 0.9264, 0.2463, 0.6915], ["O", 0.7656, 0.3028, 0.7415], ["O", 0.4884, 0.9881, 0.966], ["Hf", 0.149, 0.0335, 0.715], ["O", 0.2934, 0.4197, 0.9107], ["O", 0.8176, 0.5954, 0.7967], ["O", 0.6583, 0.8251, 0.6377], ["O", 0.9411, 0.8632, 0.7515], ["O", 0.345, 0.1682, 0.6373], ["O", 0.5115, 0.4836, 0.9636], ["O", 0.0475, 0.1478, 0.8669], ["O", 0.9224, 0.9828, 0.6936], ["O", 0.485, 0.3503, 0.9133], ["Ga", 0.7434, 0.1618, 0.6732], ["Hf", 0.0981, 0.6716, 0.6696], ["O", 0.0155, 0.532, 0.6366], ["Hf", 0.9636, 0.4158, 0.7201], ["O", 0.2804, 0.1783, 0.7917], ["Hf", 0.7815, 0.8056, 0.9344], ["Ga", 0.3685, 0.9162, 0.7237], ["O", 0.9915, 0.7014, 0.8535], ["Ga", 0.2052, 0.8592, 0.8338], ["O", 0.2213, 0.9247, 0.7438], ["Hf", 0.5002, 0.5006, 0.8824], ["O", 0.9705, 0.8219, 0.9098], ["O", 0.8385, 0.1585, 0.6391], ["Ga", 0.5946, 0.5885, 0.7201], ["O", 0.1375, 0.4199, 0.7414], ["Ga", 0.3509, 0.3275, 0.6612], ["O", 0.2188, 0.6801, 0.8267], ["O", 0.3562, 0.0625, 0.6947], ["O", 0.584, 0.0502, 0.9083], ["Ga", 0.6294, 0.1244, 0.9445], ["O", 0.3249, 0.6492, 0.9668], ["O", 0.192, 0.8468, 0.6374], ["Ga", 0.1165, 0.6346, 0.8678], ["Ga", 0.809, 0.6281, 0.8372], ["Ga", 0.2753, 0.0096, 0.7811], ["O", 0.6458, 0.7728, 0.7387], ["Ga", 0.6236, 0.7993, 0.8359], ["O", 0.193, 0.2001, 0.685], ["Ga", 0.3418, 0.3291, 0.9428], ["O", 0.6519, 0.3022, 0.9632], ["O", 0.0183, 0.3059, 0.9175], ["O", 0.637, 0.5061, 0.8532], ["O", 0.4631, 0.6366, 0.6911], ["O", 0.6211, 0.9618, 0.7875], ["Ga", 0.1272, 0.3259, 0.8847], ["Ga", 0.9425, 0.1368, 0.9375], ["Ga", 0.9762, 0.7314, 0.7711], ["O", 0.1866, 0.3453, 0.9635], ["O", 0.4963, 0.9934, 0.6392], ["Hf", 0.4971, 0.7956, 0.6642], ["O", 0.1514, 0.0012, 0.8476], ["Hf", 0.1702, 0.1886, 0.8279], ["O", 0.5049, 0.6831, 0.8043], ["O", 0.6795, 0.3536, 0.6347], ["O", 0.4942, 0.4801, 0.6382], ["Hf", 0.9913, 0.6695, 0.9347], ["O", 0.9849, 0.0907, 0.8059], ["O", 0.5225, 0.0726, 0.7408], ["O", 0.1408, 0.5406, 0.6937], ["O", 0.0203, 0.5158, 0.9623], ["O", 0.8589, 0.9864, 0.9086], ["O", 0.6663, 0.8312, 0.9647], ["O", 0.8093, 0.155, 0.9626], ["O", 0.2781, 0.8416, 0.8714], ["Hf", 0.462, 0.866, 0.8876], ["O", 0.9902, 0.9958, 0.6397], ["Hf", 0.3077, 0.5965, 0.721], ["O", 0.6856, 0.2349, 0.7951], ["Ga", 0.9416, 0.019, 0.7697], ["O", 0.9594, 0.5662, 0.7527], ["O", 0.0937, 0.605, 0.9078], ["Ga", 0.7691, 0.4393, 0.7709], ["O", 0.3832, 0.998, 0.8122], ["O", 0.3766, 0.7658, 0.7478], ["O", 0.1386, 0.8132, 0.9638], ["O", 0.2246, 0.3859, 0.8002], ["O", 0.089, 0.1405, 0.7439], ["Ga", 0.3444, 0.0115, 0.6565], ["Ga", 0.8972, 0.8262, 0.6689], ["O", 0.6433, 0.4574, 0.7419], ["Hf", 0.7122, 0.4797, 0.6686], ["O", 0.345, 0.2136, 0.7363], ["Ga", 0.6393, 0.4393, 0.9388], ["O", 0.4713, 0.6723, 0.8608], ["O", 0.1714, 0.3197, 0.6394], ["O", 0.0653, 0.8395, 0.6868], ["O", 0.331, 0.6774, 0.6372], ["O", 0.4139, 0.5063, 0.7418], ["O", 0.637, 0.6663, 0.9078], ["O", 0.1127, 0.8509, 0.7974], ["O", 0.8433, 0.6693, 0.6393], ["O", 0.3127, 0.3767, 0.8532], ["Ga", 0.5349, 0.7833, 0.7699], ["O", 0.7363, 0.6691, 0.6895], ["Hf", 0.256, 0.3183, 0.7605], ["Hf", 0.2052, 0.534, 0.9345], ["O", 0.8031, 0.518, 0.9193], ["O", 0.5978, 0.9542, 0.8473], ["O", 0.3273, 0.803, 0.6897]]}, "definitions": "The barrier for holes is the channel's valence edge less the insulator's, and that for electrons is the insulator's conduction edge less the channel's. By our own rule, the glass's valence edge passes over one filled level for every 20 anions, which in oxides usually puts it 0.2 to 0.7 eV under the highest, and with nitrogen can put it further. Its conduction edge passes over up to as many empty levels that are spread over fewer than ten atoms.", "run_times": ["r²SCAN and HSE06 on the channel's crystal (8 atoms): 8 s on 16 vCPUs (Intel Xeon).", "melt, quench and vibrations of the glass with PET-MAD, 6 runs (108 atoms): 5,828 to 6,264 s each on 4 vCPUs (AMD EPYC).", "r²SCAN relaxation of the glass in the DFT code, 6 runs (108 atoms): 236 to 1,474 s each on 16 vCPUs (AMD EPYC, Intel Xeon).", "levels of the glass in the DFT code, once with HSE06 and twice with dielectric-dependent PBE0, 6 runs (108 atoms): 441 to 980 s each on 16 vCPUs (AMD EPYC, Intel Xeon).", "melt and quench of the insulator on the channel with PET-MAD, 10 runs (288 atoms): 578 to 1,824 s each on 16 vCPUs (AMD EPYC, Intel Xeon).", "r²SCAN relaxation of the stack in the DFT code, 10 runs (384 atoms): 225 to 684 s each on 16 vCPUs (Intel Xeon)."]}